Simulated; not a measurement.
{"formula": "Ti2FeCoIr2In2", "space_group": "P-4m2", "property": "magnetic ground state among collinear orders", "method": {"name": "r²SCAN", "program": "dft", "known_error": "On metals of V to Ni other than oxides and halides in our tests, it told rightly whether a magnet has a net moment or is an antiferromagnet in 82 of 96, made strong magnets' net moments 14% too large on average, and gave moments to 13 of 22 that have no magnetic order."}, "notes": ["The moments are spins alone, and a site's is that within a sphere whose radius is about 0.4 of its atom's shortest bond.", "A label such as Ir1 counts that element's sites, in the structure's order.", "The values with spin–orbit coupling rest on a further run, with no atom moved and the spins started along c. All the others leave it out.", "r²SCAN puts the magnetic metals Cr, Fe and Co too low in energy beside many of their compounds, so one that has been made can seem unstable, most of all where that element is among its competing phases.", "r²SCAN can give a metal moments that are too large, or that the real one lacks, and can choose the wrong order."], "caution": "Some of these results are doubtful; see the notes after them.", "values": {"magnetic_order": "antiferromagnetic", "kind_of_order_is_decided_in_this_method": false, "net_moment_μB_per_formula_unit": 0.0, "site_moments_μB": {"Fe": [2.58, -2.58], "Co": [1.59, -1.59], "Ir1": [0.11, -0.11], "Ir2": [0.12, -0.12]}, "with_spin_orbit": {"sizes_of_spin_moments_μB": {"Fe": 2.56, "Co": 1.59}}, "without_it_on_the_same_k_points": {"sizes_of_spin_moments_μB": {"Fe": 2.56, "Co": 1.59}}, "list_of_orders": [{"order": "the ground state's order (spins opposed in all of the Fe–Fe pairs at 4.41 Å, all of the Co–Co pairs at 4.41 Å, half of the Co–Fe pairs at 4.42 Å and none of the Fe–Fe pairs at 6.25 Å)", "energy_meV_per_magnetic_atom": -109}, {"order": "Co opposed to Fe (spins opposed in none of the Fe–Fe pairs at 4.41 Å, none of the Co–Co pairs at 4.41 Å, all of the Co–Fe pairs at 4.42 Å and none of the Fe–Fe pairs at 6.25 Å)", "energy_meV_per_magnetic_atom": -107}, {"order": "spins opposed in all of the Fe–Fe pairs at 4.41 Å, none of the Co–Co pairs at 4.41 Å, half of the Co–Fe pairs at 4.42 Å and all of the Fe–Fe pairs at 6.25 Å", "energy_meV_per_magnetic_atom": -93}, {"order": "parallel spins", "energy_meV_per_magnetic_atom": 0}]}, "structure": {"cell": {"a": 4.412, "c": 6.253}, "sites": [["Ti", "2g", 0, 0.5, 0.2493], ["Fe", "1a", 0, 0, 0], ["Co", "1c", 0.5, 0.5, 0.5], ["Ir", "1b", 0.5, 0.5, 0], ["Ir", "1d", 0, 0, 0.5], ["In", "2g", 0, 0.5, 0.7479]], "relaxed_in": "r²SCAN", "starting_structure": "a calculated one from the Open Quantum Materials Database"}, "ground_state": {"method": "r²SCAN", "program": "dft", "energy_above_hull_meV_per_atom": 113}, "notes_on_the_results": {"notes": ["By their coarse meshes of k-points, the list's energies can be several meV off.", "The magnetic order is undecided, since the lowest states are too close to rank with confidence. One of them has a net moment of 0.5 μB per formula unit, and the values are for another. Spins are opposed in all of the Co–Co pairs at 4.41 Å and in all of the Fe–Fe pairs at 4.41 Å. The spins form alternating (110) layers, 3.1 Å apart.", "This is the lowest state found from 16 collinear starts. The list's distances and energies, per Fe or Co atom, are from rougher runs with fewer k-points, on the structure relaxed from parallel spins. With the two compared states relaxed and with the full k-points, this state lies 113 meV per Fe or Co atom below parallel spins. The list leaves out further states, from −86 up."]}}